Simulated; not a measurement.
{"material": "amorphous Nd₀.₇Ca₀.₃O₁.₃₅ on GaN", "family": "amorphous insulators on GaN and silicon carbide", "design": {"channel": "GaN", "host": "Nd", "guest": "Ca", "share": 0.3, "nitrogen": 0}, "what": "one periodic stack of amorphous Nd₀.₇Ca₀.₃O₁.₃₅ and GaN(0001), with two interfaces", "formula": "Ca13Ga120Nd30H18N120O67", "method": "Quenched from the melt with the learned potential PET-MAD, and partly relaxed in r²SCAN (our DFT code) with the channel's inner planes held. The barriers use this stack's line-up, HSE06 edges for the channel, and dielectric-dependent PBE0 edges for the vibrating glass. The channel is two mirrored halves, whose backs are capped with hydrogen and face each other across a gap.", "check_against_measurements": {"summary": "Barriers for holes were compared with 18 photoemission values from three groups, mostly of simple oxides on GaN. A change of insulator within one group's values was 0.63 eV off, against 1.03 eV for predicting no change, but among the metal oxides alone it was hardly better than predicting no change. Barriers for electrons failed the same check (1.6 eV off, no better than no change), and oxynitrides, the interface's own dipole and the other properties are unchecked.", "properties": {"barrier for holes": {"bar": "missed, with an error in a change of 0.63 eV, where 0.5 was allowed and predicting no change gives 1.03", "least_change_taken_as_resolved": "0.65 eV"}}, "failed": {"barrier for electrons": "an error in a change of 1.63 eV, against a bar of 0.50 and 1.60 for predicting no change"}}, "known_limit": "Against 12 measured cases on GaN and SiC, ten of this method's conduction edges were within about 0.8 eV, as often high as low. MgO's was about 3 eV too low, and that of an oxide of Al and Ti 1.5 eV too high. So a change in the barrier for electrons between insulators was no better than predicting none. Where our DFT code holds a lanthanide's 4f shell in the core, it uses pslibrary's PAW files with an added f projector. That projector was set by agreement with VASP, so a repeat in VASP isn't wholly independent.", "caveats": ["The learned potential treated Nd as La. DFT has Nd with its 4f shell in the core, so the edges leave out any 4f levels.", "By our own rule, a cell is partly crystallised if its cations' strongest Bragg peak is over half a perfect crystal's. Glassy ones have 0.15 to 0.4 of it, and some lie between.", "The hybrid's gaps of these glasses can miss those of real films by about 2 eV either way. Silica's is 9.9 eV against a measured 8.9 (Afanas'ev and Stesmans, 2000), and MgO's barriers on GaN are 2.3 eV for holes and 0.1 for electrons, against a measured 1.2 and 2.8 (Supardan and colleagues, 2019)."], "quench_ps": 13.8, "partly_crystallised": false, "strongest_bragg_peak_of_the_cations": 0.361, "barriers_ev": {"electrons": 1.444, "holes": 0.366}, "r2scan_gap_at_one_k_point_ev": 1.938, "largest_force_left_ev_angstrom": 0.081, "structure_from_learned_potential": {"lattice_angstrom": [[9.567, 5.524, 0.0], [-9.567, 5.524, 0.0], [0.0, 0.0, 49.233]], "sites_fractional": [["Ga", 0.0039, 0.5143, 0.5712], ["Ga", 0.1698, 0.8347, 0.5607], ["Ga", 0.9941, 0.9935, 0.5716], ["Ga", 0.1637, 0.3354, 0.5724], ["Ga", 0.3395, 0.6694, 0.5703], ["Ga", 0.3219, 0.1614, 0.5691], ["Ga", 0.5019, 0.4967, 0.5717], ["Ga", 0.6662, 0.8408, 0.5708], ["Ga", 0.4994, 0.0036, 0.5713], ["Ga", 0.6732, 0.334, 0.5715], ["Ga", 0.8338, 0.665, 0.5585], ["Ga", 0.8367, 0.1688, 0.5707], ["N", 0.1727, 0.6691, 0.5557], ["N", 0.3349, 0.0023, 0.5555], ["N", 0.1568, 0.1653, 0.5573], ["N", 0.3359, 0.4991, 0.5581], ["N", 0.501, 0.8378, 0.557], ["N", 0.4992, 0.3289, 0.5582], ["N", 0.6665, 0.6691, 0.5571], ["N", 0.8342, 0.0003, 0.5567], ["N", 0.6679, 0.1667, 0.5572], ["N", 0.8341, 0.4985, 0.5553], ["N", 0.0022, 0.8338, 0.5546], ["N", 0.0015, 0.3435, 0.5582], ["Ga", 0.1674, 0.6641, 0.516], ["Ga", 0.3369, 0.0031, 0.5158], ["Ga", 0.1649, 0.1672, 0.5177], ["Ga", 0.333, 0.4989, 0.518], ["Ga", 0.5, 0.8344, 0.5175], ["Ga", 0.5005, 0.3331, 0.518], ["Ga", 0.6623, 0.667, 0.5163], ["Ga", 0.8334, 0.0004, 0.5175], ["Ga", 0.6672, 0.1663, 0.5178], ["Ga", 0.8332, 0.4956, 0.5156], ["Ga", 0.0013, 0.8366, 0.5145], ["Ga", 0.0004, 0.3339, 0.5182], ["N", 0.0, 0.5, 0.5041], ["N", 0.1667, 0.8333, 0.5041], ["N", 0.0, 0.0, 0.5041], ["N", 0.1667, 0.3333, 0.5041], ["N", 0.3333, 0.6667, 0.5041], ["N", 0.3333, 0.1667, 0.5041], ["N", 0.5, 0.5, 0.5041], ["N", 0.6667, 0.8333, 0.5041], ["N", 0.5, 0.0, 0.5041], ["N", 0.6667, 0.3333, 0.5041], ["N", 0.8333, 0.6667, 0.5041], ["N", 0.8333, 0.1667, 0.5041], ["Ga", 0.0, 0.5, 0.4644], ["Ga", 0.1667, 0.8333, 0.4644], ["Ga", 0.0, 0.0, 0.4644], ["Ga", 0.1667, 0.3333, 0.4644], ["Ga", 0.3333, 0.6667, 0.4644], ["Ga", 0.3333, 0.1667, 0.4644], ["Ga", 0.5, 0.5, 0.4644], ["Ga", 0.6667, 0.8333, 0.4644], ["Ga", 0.5, 0.0, 0.4644], ["Ga", 0.6667, 0.3333, 0.4644], ["Ga", 0.8333, 0.6667, 0.4644], ["Ga", 0.8333, 0.1667, 0.4644], ["N", 0.1667, 0.6667, 0.4514], ["N", 0.3333, 1.0, 0.4514], ["N", 0.1667, 0.1667, 0.4514], ["N", 0.3333, 0.5, 0.4514], ["N", 0.5, 0.8333, 0.4514], ["N", 0.5, 0.3333, 0.4514], ["N", 0.6667, 0.6667, 0.4514], ["N", 0.8333, 1.0, 0.4514], ["N", 0.6667, 0.1667, 0.4514], ["N", 0.8333, 0.5, 0.4514], ["N", 0.0, 0.8333, 0.4514], ["N", 1.0, 0.3333, 0.4514], ["Ga", 0.1667, 0.6667, 0.4116], ["Ga", 0.3333, 1.0, 0.4116], ["Ga", 0.1667, 0.1667, 0.4116], ["Ga", 0.3333, 0.5, 0.4116], ["Ga", 0.5, 0.8333, 0.4116], ["Ga", 0.5, 0.3333, 0.4116], ["Ga", 0.6667, 0.6667, 0.4116], ["Ga", 0.8333, 1.0, 0.4116], ["Ga", 0.6667, 0.1667, 0.4116], ["Ga", 0.8333, 0.5, 0.4116], ["Ga", 0.0, 0.8333, 0.4116], ["Ga", 1.0, 0.3333, 0.4116], ["N", 0.0, 0.5, 0.3986], ["N", 0.1667, 0.8333, 0.3986], ["N", 0.0, 0.0, 0.3986], ["N", 0.1667, 0.3333, 0.3986], ["N", 0.3333, 0.6667, 0.3986], ["N", 0.3333, 0.1667, 0.3986], ["N", 0.5, 0.5, 0.3986], ["N", 0.6667, 0.8333, 0.3986], ["N", 0.5, 0.0, 0.3986], ["N", 0.6667, 0.3333, 0.3986], ["N", 0.8333, 0.6667, 0.3986], ["N", 0.8333, 0.1667, 0.3986], ["Ga", 0.0, 0.5, 0.3589], ["Ga", 0.1667, 0.8333, 0.3589], ["Ga", 0.0, 0.0, 0.3589], ["Ga", 0.1667, 0.3333, 0.3589], ["Ga", 0.3333, 0.6667, 0.3589], ["Ga", 0.3333, 0.1667, 0.3589], ["Ga", 0.5, 0.5, 0.3589], ["Ga", 0.6667, 0.8333, 0.3589], ["Ga", 0.5, 0.0, 0.3589], ["Ga", 0.6667, 0.3333, 0.3589], ["Ga", 0.8333, 0.6667, 0.3589], ["Ga", 0.8333, 0.1667, 0.3589], ["N", 0.1667, 0.6667, 0.3459], ["N", 0.3333, 1.0, 0.3459], ["N", 0.1667, 0.1667, 0.3459], ["N", 0.3333, 0.5, 0.3459], ["N", 0.5, 0.8333, 0.3459], ["N", 0.5, 0.3333, 0.3459], ["N", 0.6667, 0.6667, 0.3459], ["N", 0.8333, 1.0, 0.3459], ["N", 0.6667, 0.1667, 0.3459], ["N", 0.8333, 0.5, 0.3459], ["N", 0.0, 0.8333, 0.3459], ["N", 1.0, 0.3333, 0.3459], ["H", 0.3333, 1.0, 0.3252], ["H", 0.1667, 0.1667, 0.3252], ["H", 0.3333, 0.5, 0.3252], ["H", 0.5, 0.8333, 0.3252], ["H", 0.6667, 0.6667, 0.3252], ["H", 0.6667, 0.1667, 0.3252], ["H", 0.8333, 0.5, 0.3252], ["H", 0.0, 0.8333, 0.3252], ["H", 1.0, 0.3333, 0.3252], ["Ga", 0.0087, 0.4999, 0.0011], ["Ga", 0.1668, 0.8317, 0.0095], ["Ga", 0.998, 0.0029, 0.9982], ["Ga", 0.165, 0.3295, 0.0], ["Ga", 0.3389, 0.6862, 0.9999], ["Ga", 0.3233, 0.1559, 0.9996], ["Ga", 0.4972, 0.501, 0.9972], ["Ga", 0.6701, 0.8342, 0.9979], ["Ga", 0.5025, 0.9992, 0.0077], ["Ga", 0.665, 0.3357, 0.9999], ["Ga", 0.835, 0.6645, 0.9966], ["Ga", 0.8348, 0.1722, 0.998], ["N", 0.1687, 0.6676, 0.0156], ["N", 0.3354, 0.9985, 0.0152], ["N", 0.1642, 0.1628, 0.0135], ["N", 0.3327, 0.5082, 0.0109], ["N", 0.5087, 0.8369, 0.0148], ["N", 0.4926, 0.3296, 0.0116], ["N", 0.6692, 0.6651, 0.0111], ["N", 0.8328, 0.003, 0.0118], ["N", 0.6671, 0.1697, 0.0128], ["N", 0.8369, 0.5006, 0.0119], ["N", 0.9993, 0.8342, 0.0119], ["N", 0.0002, 0.3311, 0.0139], ["Ga", 0.167, 0.6641, 0.0547], ["Ga", 0.3345, 0.0023, 0.0552], ["Ga", 0.1658, 0.1661, 0.0527], ["Ga", 0.3335, 0.5006, 0.0516], ["Ga", 0.5014, 0.8316, 0.0541], ["Ga", 0.4989, 0.3336, 0.0519], ["Ga", 0.6667, 0.666, 0.0515], ["Ga", 0.8329, 0.0006, 0.0517], ["Ga", 0.6698, 0.1695, 0.0534], ["Ga", 0.8342, 0.501, 0.0521], ["Ga", 0.9963, 0.8334, 0.0532], ["Ga", 0.0001, 0.3323, 0.0529], ["N", 0.0, 0.5, 0.0658], ["N", 0.1667, 0.8333, 0.0658], ["N", 0.0, 0.0, 0.0658], ["N", 0.1667, 0.3333, 0.0658], ["N", 0.3333, 0.6667, 0.0658], ["N", 0.3333, 0.1667, 0.0658], ["N", 0.5, 0.5, 0.0658], ["N", 0.6667, 0.8333, 0.0658], ["N", 0.5, 0.0, 0.0658], ["N", 0.6667, 0.3333, 0.0658], ["N", 0.8333, 0.6667, 0.0658], ["N", 0.8333, 0.1667, 0.0658], ["Ga", 0.0, 0.5, 0.1055], ["Ga", 0.1667, 0.8333, 0.1055], ["Ga", 0.0, 0.0, 0.1055], ["Ga", 0.1667, 0.3333, 0.1055], ["Ga", 0.3333, 0.6667, 0.1055], ["Ga", 0.3333, 0.1667, 0.1055], ["Ga", 0.5, 0.5, 0.1055], ["Ga", 0.6667, 0.8333, 0.1055], ["Ga", 0.5, 0.0, 0.1055], ["Ga", 0.6667, 0.3333, 0.1055], ["Ga", 0.8333, 0.6667, 0.1055], ["Ga", 0.8333, 0.1667, 0.1055], ["N", 0.1667, 0.6667, 0.1185], ["N", 0.3333, 1.0, 0.1185], ["N", 0.1667, 0.1667, 0.1185], ["N", 0.3333, 0.5, 0.1185], ["N", 0.5, 0.8333, 0.1185], ["N", 0.5, 0.3333, 0.1185], ["N", 0.6667, 0.6667, 0.1185], ["N", 0.8333, 1.0, 0.1185], ["N", 0.6667, 0.1667, 0.1185], ["N", 0.8333, 0.5, 0.1185], ["N", 0.0, 0.8333, 0.1185], ["N", 1.0, 0.3333, 0.1185], ["Ga", 0.1667, 0.6667, 0.1583], ["Ga", 0.3333, 1.0, 0.1583], ["Ga", 0.1667, 0.1667, 0.1583], ["Ga", 0.3333, 0.5, 0.1583], ["Ga", 0.5, 0.8333, 0.1583], ["Ga", 0.5, 0.3333, 0.1583], ["Ga", 0.6667, 0.6667, 0.1583], ["Ga", 0.8333, 1.0, 0.1583], ["Ga", 0.6667, 0.1667, 0.1583], ["Ga", 0.8333, 0.5, 0.1583], ["Ga", 0.0, 0.8333, 0.1583], ["Ga", 1.0, 0.3333, 0.1583], ["N", 0.0, 0.5, 0.1713], ["N", 0.1667, 0.8333, 0.1713], ["N", 0.0, 0.0, 0.1713], ["N", 0.1667, 0.3333, 0.1713], ["N", 0.3333, 0.6667, 0.1713], ["N", 0.3333, 0.1667, 0.1713], ["N", 0.5, 0.5, 0.1713], ["N", 0.6667, 0.8333, 0.1713], ["N", 0.5, 0.0, 0.1713], ["N", 0.6667, 0.3333, 0.1713], ["N", 0.8333, 0.6667, 0.1713], ["N", 0.8333, 0.1667, 0.1713], ["Ga", 0.0, 0.5, 0.211], ["Ga", 0.1667, 0.8333, 0.211], ["Ga", 0.0, 0.0, 0.211], ["Ga", 0.1667, 0.3333, 0.211], ["Ga", 0.3333, 0.6667, 0.211], ["Ga", 0.3333, 0.1667, 0.211], ["Ga", 0.5, 0.5, 0.211], ["Ga", 0.6667, 0.8333, 0.211], ["Ga", 0.5, 0.0, 0.211], ["Ga", 0.6667, 0.3333, 0.211], ["Ga", 0.8333, 0.6667, 0.211], ["Ga", 0.8333, 0.1667, 0.211], ["N", 0.1667, 0.6667, 0.224], ["N", 0.3333, 1.0, 0.224], ["N", 0.1667, 0.1667, 0.224], ["N", 0.3333, 0.5, 0.224], ["N", 0.5, 0.8333, 0.224], ["N", 0.5, 0.3333, 0.224], ["N", 0.6667, 0.6667, 0.224], ["N", 0.8333, 1.0, 0.224], ["N", 0.6667, 0.1667, 0.224], ["N", 0.8333, 0.5, 0.224], ["N", 0.0, 0.8333, 0.224], ["N", 1.0, 0.3333, 0.224], ["H", 0.3333, 1.0, 0.2447], ["H", 0.1667, 0.1667, 0.2447], ["H", 0.3333, 0.5, 0.2447], ["H", 0.5, 0.8333, 0.2447], ["H", 0.6667, 0.6667, 0.2447], ["H", 0.6667, 0.1667, 0.2447], ["H", 0.8333, 0.5, 0.2447], ["H", 0.0, 0.8333, 0.2447], ["H", 1.0, 0.3333, 0.2447], ["O", 0.7532, 0.9526, 0.7165], ["O", 0.1095, 0.7707, 0.7884], ["Ca", 0.4219, 0.9395, 0.6923], ["Nd", 0.3524, 0.5117, 0.6362], ["O", 0.6341, 0.1379, 0.7871], ["Ca", 0.1264, 0.9661, 0.8114], ["O", 0.2946, 0.0882, 0.9643], ["Nd", 0.1973, 0.8243, 0.7474], ["O", 0.6452, 0.9727, 0.8386], ["O", 0.7928, 0.7082, 0.8857], ["Nd", 0.4841, 0.2342, 0.6281], ["Nd", 0.9293, 0.4152, 0.7574], ["O", 0.5237, 0.8463, 0.666], ["O", 0.8489, 0.1614, 0.6072], ["O", 0.1972, 0.8318, 0.6766], ["O", 0.1593, 0.3065, 0.9633], ["O", 0.4105, 0.4044, 0.7669], ["O", 0.9046, 0.1181, 0.7636], ["O", 0.1587, 0.3384, 0.6099], ["Nd", 0.9721, 0.1568, 0.9348], ["O", 0.4017, 0.7487, 0.7262], ["O", 0.6623, 0.342, 0.9626], ["O", 0.0466, 0.6757, 0.9131], ["O", 0.4022, 0.5268, 0.6856], ["O", 0.0604, 0.5215, 0.9654], ["Ca", 0.7439, 0.3479, 0.8152], ["O", 0.7916, 0.7152, 0.7209], ["Ca", 0.661, 0.5524, 0.7509], ["Nd", 0.9037, 0.1379, 0.8183], ["Nd", 0.3432, 0.4794, 0.8772], ["O", 0.9068, 0.1839, 0.8636], ["O", 0.6514, 0.8291, 0.9613], ["O", 0.0175, 0.5793, 0.6063], ["Ca", 0.4629, 0.9966, 0.8182], ["O", 0.7457, 0.9849, 0.9078], ["O", 0.7712, 0.2377, 0.7253], ["O", 0.5555, 0.3645, 0.7166], ["Nd", 0.6122, 0.7382, 0.6939], ["Nd", 0.5018, 0.224, 0.7616], ["Nd", 0.6712, 0.4647, 0.8692], ["O", 0.5662, 0.2234, 0.8489], ["Nd", 0.996, 0.8443, 0.692], ["Nd", 0.6358, 0.7694, 0.8233], ["O", 0.1439, 0.3334, 0.7157], ["Ca", 0.8845, 0.957, 0.8773], ["Ca", 0.9995, 0.4107, 0.875], ["O", 0.7006, 0.3484, 0.6081], ["O", 0.4422, 0.0251, 0.7362], ["Nd", 0.467, 0.2709, 0.9393], ["Nd", 0.6755, 0.1152, 0.8805], ["Ca", 0.3668, 0.3136, 0.8176], ["Nd", 0.8764, 0.4664, 0.9387], ["Nd", 0.1525, 0.2629, 0.763], ["Nd", 0.0944, 0.8715, 0.9421], ["Nd", 0.3275, 0.0967, 0.8762], ["Nd", 0.7726, 0.7109, 0.6198], ["Ca", 0.1169, 0.128, 0.6306], ["O", 0.5317, 0.5356, 0.8394], ["Nd", 0.2106, 0.7439, 0.6334], ["O", 0.4855, 0.0147, 0.6083], ["Ca", 0.9713, 0.3718, 0.6282], ["O", 0.0888, 0.9554, 0.7352], ["O", 0.0499, 0.601, 0.7276], ["O", 0.5239, 0.433, 0.9042], ["Nd", 0.333, 0.3049, 0.6973], ["O", 0.7892, 0.3543, 0.8965], ["O", 0.3355, 0.6752, 0.6071], ["O", 0.532, 0.5053, 0.6088], ["O", 0.9889, 0.9868, 0.9608], ["O", 0.4038, 0.7606, 0.8004], ["O", 0.2936, 0.2642, 0.8603], ["Ca", 0.8675, 0.8928, 0.7512], ["O", 0.2293, 0.9116, 0.8469], ["O", 0.2052, 0.5398, 0.8522], ["O", 0.887, 0.9109, 0.8306], ["O", 0.6652, 0.8313, 0.6081], ["O", 0.7821, 0.7376, 0.6627], ["O", 0.8412, 0.243, 0.6653], ["O", 0.1301, 0.1831, 0.8055], ["O", 0.3496, 0.7588, 0.9654], ["O", 0.9692, 0.9257, 0.6064], ["O", 0.4544, 0.6695, 0.913], ["Nd", 0.6611, 0.0207, 0.635], ["O", 0.0891, 0.9668, 0.9001], ["Nd", 0.0177, 0.7449, 0.8724], ["Nd", 0.266, 0.5307, 0.9445], ["O", 0.1658, 0.545, 0.6549], ["O", 0.1734, 0.485, 0.7719], ["O", 0.4842, 0.4918, 0.9597], ["O", 0.4725, 0.0755, 0.9102], ["O", 0.043, 0.0619, 0.6754], ["Nd", 0.9288, 0.1597, 0.6983], ["Ca", 0.2112, 0.5666, 0.7008], ["Ca", 0.5263, 0.8913, 0.9349], ["O", 0.9016, 0.5369, 0.847], ["O", 0.8382, 0.2026, 0.9613], ["O", 0.5396, 0.1519, 0.6687], ["O", 0.1336, 0.3887, 0.9085], ["O", 0.3312, 0.2914, 0.6528], ["Nd", 0.6482, 0.0165, 0.7511], ["O", 0.3539, 0.1168, 0.7967], ["Nd", 0.4096, 0.6338, 0.7647], ["O", 0.9447, 0.367, 0.805], ["Nd", 0.7129, 0.33, 0.6907], ["Nd", 0.1441, 0.6021, 0.8142], ["Nd", 0.6578, 0.6778, 0.9296], ["O", 0.66, 0.752, 0.7747], ["O", 0.8623, 0.6711, 0.9591], ["O", 0.2831, 0.12, 0.6048], ["O", 0.7347, 0.4293, 0.7733]]}, "structure_after_r2scan": {"lattice_angstrom": [[9.567, 5.524, 0.0], [-9.567, 5.524, 0.0], [0.0, 0.0, 49.233]], "sites_fractional": [["Ga", 0.0027, 0.5102, 0.5723], ["Ga", 0.1706, 0.8358, 0.5623], ["Ga", 0.9927, 0.9918, 0.5717], ["Ga", 0.1631, 0.3328, 0.573], ["Ga", 0.3381, 0.667, 0.5718], ["Ga", 0.3217, 0.1602, 0.5692], ["Ga", 0.5016, 0.4984, 0.5723], ["Ga", 0.6655, 0.8415, 0.571], ["Ga", 0.5, 0.0026, 0.5715], ["Ga", 0.6692, 0.3334, 0.5723], ["Ga", 0.8347, 0.6656, 0.5599], ["Ga", 0.8337, 0.167, 0.5716], ["N", 0.1709, 0.6682, 0.5567], ["N", 0.3358, 0.0016, 0.5554], ["N", 0.1561, 0.1635, 0.5574], ["N", 0.3343, 0.4978, 0.5583], ["N", 0.4988, 0.8354, 0.5573], ["N", 0.4974, 0.33, 0.5583], ["N", 0.6676, 0.6702, 0.5574], ["N", 0.8336, 0.0005, 0.5568], ["N", 0.6671, 0.1675, 0.5574], ["N", 0.8337, 0.4982, 0.5563], ["N", 0.0028, 0.8336, 0.5547], ["N", 0.0007, 0.3407, 0.5587], ["Ga", 0.1675, 0.6644, 0.5169], ["Ga", 0.3366, 0.0025, 0.5161], ["Ga", 0.1647, 0.1671, 0.5179], ["Ga", 0.3327, 0.4987, 0.5185], ["Ga", 0.4995, 0.834, 0.5179], ["Ga", 0.5001, 0.3332, 0.5184], ["Ga", 0.6629, 0.6672, 0.5168], ["Ga", 0.8334, 0.0007, 0.5178], ["Ga", 0.667, 0.1665, 0.5181], ["Ga", 0.8332, 0.4957, 0.5164], ["Ga", 0.0015, 0.8364, 0.515], ["Ga", 0.0003, 0.3336, 0.5187], ["N", 0.0, 0.5, 0.5041], ["N", 0.1667, 0.8333, 0.5041], ["N", 0.0, 0.0, 0.5041], ["N", 0.1667, 0.3333, 0.5041], ["N", 0.3333, 0.6667, 0.5041], ["N", 0.3333, 0.1667, 0.5041], ["N", 0.5, 0.5, 0.5041], ["N", 0.6667, 0.8333, 0.5041], ["N", 0.5, 0.0, 0.5041], ["N", 0.6667, 0.3333, 0.5041], ["N", 0.8333, 0.6667, 0.5041], ["N", 0.8333, 0.1667, 0.5041], ["Ga", 0.0, 0.5, 0.4644], ["Ga", 0.1667, 0.8333, 0.4644], ["Ga", 0.0, 0.0, 0.4644], ["Ga", 0.1667, 0.3333, 0.4644], ["Ga", 0.3333, 0.6667, 0.4644], ["Ga", 0.3333, 0.1667, 0.4644], ["Ga", 0.5, 0.5, 0.4644], ["Ga", 0.6667, 0.8333, 0.4644], ["Ga", 0.5, 0.0, 0.4644], ["Ga", 0.6667, 0.3333, 0.4644], ["Ga", 0.8333, 0.6667, 0.4644], ["Ga", 0.8333, 0.1667, 0.4644], ["N", 0.1667, 0.6667, 0.4514], ["N", 0.3333, 1.0, 0.4514], ["N", 0.1667, 0.1667, 0.4514], ["N", 0.3333, 0.5, 0.4514], ["N", 0.5, 0.8333, 0.4514], ["N", 0.5, 0.3333, 0.4514], ["N", 0.6667, 0.6667, 0.4514], ["N", 0.8333, 1.0, 0.4514], ["N", 0.6667, 0.1667, 0.4514], ["N", 0.8333, 0.5, 0.4514], ["N", 0.0, 0.8333, 0.4514], ["N", 1.0, 0.3333, 0.4514], ["Ga", 0.1667, 0.6667, 0.4116], ["Ga", 0.3333, 1.0, 0.4116], ["Ga", 0.1667, 0.1667, 0.4116], ["Ga", 0.3333, 0.5, 0.4116], ["Ga", 0.5, 0.8333, 0.4116], ["Ga", 0.5, 0.3333, 0.4116], ["Ga", 0.6667, 0.6667, 0.4116], ["Ga", 0.8333, 1.0, 0.4116], ["Ga", 0.6667, 0.1667, 0.4116], ["Ga", 0.8333, 0.5, 0.4116], ["Ga", 0.0, 0.8333, 0.4116], ["Ga", 1.0, 0.3333, 0.4116], ["N", 0.0, 0.5, 0.3986], ["N", 0.1667, 0.8333, 0.3986], ["N", 0.0, 0.0, 0.3986], ["N", 0.1667, 0.3333, 0.3986], ["N", 0.3333, 0.6667, 0.3986], ["N", 0.3333, 0.1667, 0.3986], ["N", 0.5, 0.5, 0.3986], ["N", 0.6667, 0.8333, 0.3986], ["N", 0.5, 0.0, 0.3986], ["N", 0.6667, 0.3333, 0.3986], ["N", 0.8333, 0.6667, 0.3986], ["N", 0.8333, 0.1667, 0.3986], ["Ga", 0.0, 0.5, 0.3589], ["Ga", 0.1667, 0.8333, 0.3589], ["Ga", 0.0, 0.0, 0.3589], ["Ga", 0.1667, 0.3333, 0.3589], ["Ga", 0.3333, 0.6667, 0.3589], ["Ga", 0.3333, 0.1667, 0.3589], ["Ga", 0.5, 0.5, 0.3589], ["Ga", 0.6667, 0.8333, 0.3589], ["Ga", 0.5, 0.0, 0.3589], ["Ga", 0.6667, 0.3333, 0.3589], ["Ga", 0.8333, 0.6667, 0.3589], ["Ga", 0.8333, 0.1667, 0.3589], ["N", 0.1667, 0.6667, 0.3459], ["N", 0.3333, 1.0, 0.3459], ["N", 0.1667, 0.1667, 0.3459], ["N", 0.3333, 0.5, 0.3459], ["N", 0.5, 0.8333, 0.3459], ["N", 0.5, 0.3333, 0.3459], ["N", 0.6667, 0.6667, 0.3459], ["N", 0.8333, 1.0, 0.3459], ["N", 0.6667, 0.1667, 0.3459], ["N", 0.8333, 0.5, 0.3459], ["N", 0.0, 0.8333, 0.3459], ["N", 1.0, 0.3333, 0.3459], ["H", 0.3333, 1.0, 0.3252], ["H", 0.1667, 0.1667, 0.3252], ["H", 0.3333, 0.5, 0.3252], ["H", 0.5, 0.8333, 0.3252], ["H", 0.6667, 0.6667, 0.3252], ["H", 0.6667, 0.1667, 0.3252], ["H", 0.8333, 0.5, 0.3252], ["H", 0.0, 0.8333, 0.3252], ["H", 1.0, 0.3333, 0.3252], ["Ga", 0.0074, 0.4978, 0.0003], ["Ga", 0.1672, 0.8308, 0.0077], ["Ga", 0.997, 0.0037, 0.9978], ["Ga", 0.1636, 0.3284, 0.9998], ["Ga", 0.3385, 0.6826, 0.9996], ["Ga", 0.3228, 0.1559, 0.9985], ["Ga", 0.4951, 0.4979, 0.997], ["Ga", 0.6691, 0.8319, 0.9972], ["Ga", 0.5021, 0.9989, 0.0071], ["Ga", 0.6662, 0.3364, 0.9993], ["Ga", 0.8342, 0.6643, 0.9962], ["Ga", 0.8338, 0.1705, 0.9983], ["N", 0.1681, 0.6666, 0.015], ["N", 0.3345, 0.9982, 0.0147], ["N", 0.1643, 0.1622, 0.0133], ["N", 0.3318, 0.506, 0.0113], ["N", 0.508, 0.8363, 0.0144], ["N", 0.4927, 0.3279, 0.0115], ["N", 0.6679, 0.663, 0.0112], ["N", 0.8311, 0.0007, 0.012], ["N", 0.6662, 0.1697, 0.013], ["N", 0.8376, 0.5012, 0.0119], ["N", 0.9996, 0.8344, 0.0116], ["N", 0.9996, 0.3305, 0.014], ["Ga", 0.1667, 0.6643, 0.054], ["Ga", 0.334, 0.002, 0.0545], ["Ga", 0.1659, 0.1661, 0.0523], ["Ga", 0.3333, 0.5004, 0.0514], ["Ga", 0.5016, 0.8317, 0.0536], ["Ga", 0.4987, 0.3332, 0.0515], ["Ga", 0.6665, 0.6657, 0.0511], ["Ga", 0.8325, 0.0001, 0.0515], ["Ga", 0.6694, 0.1695, 0.053], ["Ga", 0.8343, 0.5011, 0.0517], ["Ga", 0.9967, 0.8334, 0.0525], ["Ga", 0.0001, 0.3325, 0.0527], ["N", 0.0, 0.5, 0.0658], ["N", 0.1667, 0.8333, 0.0658], ["N", 0.0, 0.0, 0.0658], ["N", 0.1667, 0.3333, 0.0658], ["N", 0.3333, 0.6667, 0.0658], ["N", 0.3333, 0.1667, 0.0658], ["N", 0.5, 0.5, 0.0658], ["N", 0.6667, 0.8333, 0.0658], ["N", 0.5, 0.0, 0.0658], ["N", 0.6667, 0.3333, 0.0658], ["N", 0.8333, 0.6667, 0.0658], ["N", 0.8333, 0.1667, 0.0658], ["Ga", 0.0, 0.5, 0.1055], ["Ga", 0.1667, 0.8333, 0.1055], ["Ga", 0.0, 0.0, 0.1055], ["Ga", 0.1667, 0.3333, 0.1055], ["Ga", 0.3333, 0.6667, 0.1055], ["Ga", 0.3333, 0.1667, 0.1055], ["Ga", 0.5, 0.5, 0.1055], ["Ga", 0.6667, 0.8333, 0.1055], ["Ga", 0.5, 0.0, 0.1055], ["Ga", 0.6667, 0.3333, 0.1055], ["Ga", 0.8333, 0.6667, 0.1055], ["Ga", 0.8333, 0.1667, 0.1055], ["N", 0.1667, 0.6667, 0.1185], ["N", 0.3333, 1.0, 0.1185], ["N", 0.1667, 0.1667, 0.1185], ["N", 0.3333, 0.5, 0.1185], ["N", 0.5, 0.8333, 0.1185], ["N", 0.5, 0.3333, 0.1185], ["N", 0.6667, 0.6667, 0.1185], ["N", 0.8333, 1.0, 0.1185], ["N", 0.6667, 0.1667, 0.1185], ["N", 0.8333, 0.5, 0.1185], ["N", 0.0, 0.8333, 0.1185], ["N", 1.0, 0.3333, 0.1185], ["Ga", 0.1667, 0.6667, 0.1583], ["Ga", 0.3333, 1.0, 0.1583], ["Ga", 0.1667, 0.1667, 0.1583], ["Ga", 0.3333, 0.5, 0.1583], ["Ga", 0.5, 0.8333, 0.1583], ["Ga", 0.5, 0.3333, 0.1583], ["Ga", 0.6667, 0.6667, 0.1583], ["Ga", 0.8333, 1.0, 0.1583], ["Ga", 0.6667, 0.1667, 0.1583], ["Ga", 0.8333, 0.5, 0.1583], ["Ga", 0.0, 0.8333, 0.1583], ["Ga", 1.0, 0.3333, 0.1583], ["N", 0.0, 0.5, 0.1713], ["N", 0.1667, 0.8333, 0.1713], ["N", 0.0, 0.0, 0.1713], ["N", 0.1667, 0.3333, 0.1713], ["N", 0.3333, 0.6667, 0.1713], ["N", 0.3333, 0.1667, 0.1713], ["N", 0.5, 0.5, 0.1713], ["N", 0.6667, 0.8333, 0.1713], ["N", 0.5, 0.0, 0.1713], ["N", 0.6667, 0.3333, 0.1713], ["N", 0.8333, 0.6667, 0.1713], ["N", 0.8333, 0.1667, 0.1713], ["Ga", 0.0, 0.5, 0.211], ["Ga", 0.1667, 0.8333, 0.211], ["Ga", 0.0, 0.0, 0.211], ["Ga", 0.1667, 0.3333, 0.211], ["Ga", 0.3333, 0.6667, 0.211], ["Ga", 0.3333, 0.1667, 0.211], ["Ga", 0.5, 0.5, 0.211], ["Ga", 0.6667, 0.8333, 0.211], ["Ga", 0.5, 0.0, 0.211], ["Ga", 0.6667, 0.3333, 0.211], ["Ga", 0.8333, 0.6667, 0.211], ["Ga", 0.8333, 0.1667, 0.211], ["N", 0.1667, 0.6667, 0.224], ["N", 0.3333, 1.0, 0.224], ["N", 0.1667, 0.1667, 0.224], ["N", 0.3333, 0.5, 0.224], ["N", 0.5, 0.8333, 0.224], ["N", 0.5, 0.3333, 0.224], ["N", 0.6667, 0.6667, 0.224], ["N", 0.8333, 1.0, 0.224], ["N", 0.6667, 0.1667, 0.224], ["N", 0.8333, 0.5, 0.224], ["N", 0.0, 0.8333, 0.224], ["N", 1.0, 0.3333, 0.224], ["H", 0.3333, 1.0, 0.2447], ["H", 0.1667, 0.1667, 0.2447], ["H", 0.3333, 0.5, 0.2447], ["H", 0.5, 0.8333, 0.2447], ["H", 0.6667, 0.6667, 0.2447], ["H", 0.6667, 0.1667, 0.2447], ["H", 0.8333, 0.5, 0.2447], ["H", 0.0, 0.8333, 0.2447], ["H", 1.0, 0.3333, 0.2447], ["O", 0.759, 0.9384, 0.717], ["O", 0.1102, 0.7633, 0.7909], ["Ca", 0.4031, 0.9143, 0.6926], ["Nd", 0.3483, 0.4949, 0.6372], ["O", 0.6247, 0.1091, 0.7881], ["Ca", 0.1188, 0.9576, 0.8104], ["O", 0.2947, 0.0879, 0.9633], ["Nd", 0.1816, 0.801, 0.7488], ["O", 0.5903, 0.9433, 0.8462], ["O", 0.7842, 0.7077, 0.8877], ["Nd", 0.4755, 0.2084, 0.6286], ["Nd", 0.9214, 0.3768, 0.7577], ["O", 0.505, 0.824, 0.6657], ["O", 0.8345, 0.1572, 0.608], ["O", 0.1756, 0.8173, 0.6767], ["O", 0.1547, 0.3054, 0.9634], ["O", 0.4214, 0.4083, 0.7685], ["O", 0.9179, 0.1371, 0.7612], ["O", 0.1558, 0.3261, 0.6106], ["Nd", 0.9652, 0.1623, 0.9346], ["O", 0.4256, 0.7281, 0.7265], ["O", 0.6693, 0.3506, 0.9623], ["O", 0.041, 0.6852, 0.9132], ["O", 0.4032, 0.508, 0.6849], ["O", 0.055, 0.5147, 0.9646], ["Ca", 0.7379, 0.3409, 0.8148], ["O", 0.7715, 0.6912, 0.7216], ["Ca", 0.6413, 0.5048, 0.7459], ["Nd", 0.9056, 0.136, 0.8154], ["Nd", 0.3373, 0.4862, 0.8765], ["O", 0.8787, 0.1845, 0.8591], ["O", 0.6477, 0.8161, 0.9609], ["O", 0.0136, 0.562, 0.6083], ["Ca", 0.4393, 0.9759, 0.819], ["O", 0.7431, 0.0076, 0.9085], ["O", 0.7536, 0.2081, 0.7257], ["O", 0.5247, 0.3131, 0.7166], ["Nd", 0.6028, 0.7273, 0.6946], ["Nd", 0.4989, 0.1903, 0.7617], ["Nd", 0.6598, 0.4649, 0.8689], ["O", 0.5525, 0.2338, 0.8479], ["Nd", 0.9882, 0.8427, 0.6923], ["Nd", 0.6107, 0.7742, 0.8245], ["O", 0.1478, 0.3173, 0.7175], ["Ca", 0.8559, 0.9539, 0.8766], ["Ca", 0.9863, 0.4074, 0.8738], ["O", 0.6825, 0.3496, 0.6088], ["O", 0.425, 0.9848, 0.7379], ["Nd", 0.4761, 0.2651, 0.9379], ["Nd", 0.6609, 0.1215, 0.88], ["Ca", 0.3713, 0.3071, 0.8195], ["Nd", 0.8792, 0.4818, 0.9374], ["Nd", 0.168, 0.2609, 0.7643], ["Nd", 0.0852, 0.8824, 0.9403], ["Nd", 0.3062, 0.0938, 0.8766], ["Nd", 0.7616, 0.7171, 0.6209], ["Ca", 0.1178, 0.1168, 0.6316], ["O", 0.5201, 0.5442, 0.8416], ["Nd", 0.1984, 0.7121, 0.6361], ["O", 0.4875, 0.0122, 0.6084], ["Ca", 0.9683, 0.3535, 0.6308], ["O", 0.0717, 0.9217, 0.736], ["O", 0.0619, 0.577, 0.7314], ["O", 0.5217, 0.4315, 0.9056], ["Nd", 0.3155, 0.2792, 0.6954], ["O", 0.7788, 0.3597, 0.8975], ["O", 0.3322, 0.6619, 0.6084], ["O", 0.5328, 0.5204, 0.609], ["O", 0.9833, 0.9937, 0.9607], ["O", 0.387, 0.7431, 0.8014], ["O", 0.2918, 0.273, 0.8617], ["Ca", 0.8554, 0.8713, 0.7515], ["O", 0.2068, 0.913, 0.8478], ["O", 0.194, 0.5385, 0.8529], ["O", 0.8562, 0.9107, 0.8305], ["O", 0.6625, 0.8399, 0.6082], ["O", 0.7828, 0.7539, 0.6637], ["O", 0.8327, 0.2149, 0.6669], ["O", 0.1241, 0.1748, 0.8068], ["O", 0.3476, 0.7476, 0.965], ["O", 0.9634, 0.9196, 0.6062], ["O", 0.4472, 0.6589, 0.9132], ["Nd", 0.65, 0.0088, 0.6369], ["O", 0.0792, 0.9741, 0.8997], ["Nd", 0.0019, 0.7436, 0.8725], ["Nd", 0.2583, 0.5225, 0.9438], ["O", 0.161, 0.5218, 0.6574], ["O", 0.1771, 0.4661, 0.7739], ["O", 0.4746, 0.4821, 0.9601], ["O", 0.4608, 0.0871, 0.9086], ["O", 0.0633, 0.0709, 0.6789], ["Nd", 0.9263, 0.149, 0.7021], ["Ca", 0.2178, 0.5442, 0.7034], ["Ca", 0.5279, 0.8796, 0.9338], ["O", 0.8849, 0.5362, 0.848], ["O", 0.8293, 0.1945, 0.9622], ["O", 0.5278, 0.115, 0.6666], ["O", 0.1193, 0.3853, 0.9087], ["O", 0.3334, 0.2777, 0.6508], ["Nd", 0.6343, 0.982, 0.7516], ["O", 0.3431, 0.1071, 0.7954], ["Nd", 0.4122, 0.6212, 0.7668], ["O", 0.9386, 0.3638, 0.8043], ["Nd", 0.6918, 0.2873, 0.6912], ["Nd", 0.1405, 0.5877, 0.8125], ["Nd", 0.6426, 0.6542, 0.9298], ["O", 0.6516, 0.7978, 0.776], ["O", 0.859, 0.673, 0.9587], ["O", 0.2786, 0.1075, 0.6042], ["O", 0.7243, 0.3973, 0.7706]]}, "definitions": "The barrier for holes is the channel's valence edge less the insulator's, and that for electrons is the insulator's conduction edge less the channel's. By our own rule, the glass's valence edge passes over one filled level for every 20 anions, which in oxides usually puts it 0.2 to 0.7 eV under the highest, and with nitrogen can put it further. Its conduction edge passes over up to as many empty levels that are spread over fewer than ten atoms.", "run_times": ["r²SCAN and HSE06 on the channel's crystal in our DFT code (4 atoms): 11 s on 16 vCPUs (Intel Xeon).", "melt, quench and vibrations of the glass with PET-MAD, 6 runs (94 atoms): 1,432 to 1,549 s each on 4 vCPUs (AMD EPYC).", "r²SCAN relaxation of the glass in our DFT code, 6 runs (94 atoms): 232 to 906 s each on 16 vCPUs (AMD EPYC, Intel Xeon).", "levels of the glass in our DFT code, once with HSE06 and twice with dielectric-dependent PBE0, 6 runs (94 atoms): 239 to 654 s each on 16 vCPUs (AMD EPYC, Intel Xeon).", "melt and quench of the insulator on the channel with PET-MAD, 10 runs (278 atoms): 855 to 1,534 s each on 16 vCPUs (AMD EPYC, Intel Xeon).", "r²SCAN relaxation of the stack in our DFT code, 10 runs (368 atoms): 511 to 2,092 s each on 16 vCPUs (AMD EPYC, Intel Xeon)."]}